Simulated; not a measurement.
{"formula": "Pd4Pt4Au", "space_group": "I4/mmm", "property": "Mössbauer parameters", "of": {"nucleus": "197Au"}, "method": {"name": "r²SCAN", "program": "dft", "known_error": "Those of linear gold(I) were 11 to 38% too small, and those of square-planar gold(III) up to 1.9 mm/s off, most of all where the measured one is near zero. These runs use the DFT code's usual PAW data, as the ground state did."}, "notes": ["The hyperfine field rests on the calculated magnetic order, leaves out its orbital and dipolar parts, which can be as large, and isn't given as a value. It has hardly been tested at this nucleus, and may be several times off.", "Spin–orbit coupling is left out, which can move the gradients at and beside Pt and Au. In our tests it moved some heavy elements' by next to nothing, and Bi's in Bi₂Se₃ by over half.", "The gradients are those of the magnetic state, whose order, uneven filling of the orbitals or slight distortion can give a site a gradient or an asymmetry that the structure's symmetry forbids."], "caution": "The crystal's structure or ground state is in some doubt; see the notes after the results.", "structure": {"cell": {"a": 8.351, "c": 3.966}, "sites": [["Pd", "8i", 0.3344, 0, 0], ["Pt", "8h", 0.3309, 0.3309, 0], ["Au", "2a", 0, 0, 0]], "relaxed_in": "r²SCAN", "starting_structure": "a calculated one from the Alexandria database"}, "values": {"sites": {"Au": {"isomer_shift_mm_per_s": null, "quadrupole_splitting_mm_per_s": -0.14, "Vzz_1e21_V_per_m2": -1.32, "asymmetry": 0, "Vzz_axis": "along c", "contact_hyperfine_field_T": null}}}, "ground_state": {"method": "r²SCAN", "program": "dft", "energy_above_hull_meV_per_atom": 57, "magnetic_order": "ferromagnetic", "kind_of_order_is_decided_in_this_method": false}, "notes_on_the_results": {"notes": ["The parameters are for atoms at rest. Velocities are for the γ ray of 77.3 keV. The splitting has the sign of eQVzz, for the ground level's tabulated quadrupole moment Q of +547 mb (Stone, IAEA, INDC(NDS)-0833, 2021).", "At Au the isomer shift comes out as +0.51 mm/s.", "At Au the calculation gives a contact hyperfine field of −34.3 T, counted as positive along the crystal's net spin moment.", "By Löwdin's projections in the DFT code, Au's d orbitals hold 9.65 electrons, and dxy + dx²−y² − (dxz + dyz)/2 − dz² is +0.02, with z along the axis of Vzz. These counts move charge from anions to cations, so they compare only between sites with like neighbours, and to about 0.03 electron. A positive imbalance makes Vzz more positive, but uneven p orbitals, which aren't counted, often outweigh it.", "The isomer shift is against a source in Pt, from the density at the nucleus by a straight line that is fitted to the measured shifts of 12 sites. It misses those by nearly a fifth of their range, so the shift isn't given as a value.", "The remaining notes are on the crystal's structure and ground state.", "The magnetic order is undecided, since the lowest states are too close to rank with confidence. DFT often gives a metal weak moments that the real one lacks, so this one's may not be real.", "The moments vanish in a run with spin–orbit coupling, so the magnetic order that is given may exist only without it."]}, "run_times": {"this_property": ["r²SCAN single point with electric field gradients (9 atoms, 3,000 k-points, spin-polarised): 42 s on 16 vCPUs (Intel Xeon).", "r²SCAN single point with electric field gradients on a coarser k-mesh as a check (9 atoms, 1,440 k-points, spin-polarised): 4.2 min on 4 vCPUs (Intel Xeon).", "r²SCAN single point (9 atoms, 648 k-points, spin-polarised): 1.7 min on 4 vCPUs (AMD EPYC).", "Together these used 35 vCPU-minutes."]}}